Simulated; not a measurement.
{"formula": "FrHS2O6F2", "space_group": "C2/c", "property": "refractive index and optical absorption", "method": {"name": "r²SCAN by independent particles, moved to HSE06's gap, without excitons, local fields, phonons or spin–orbit coupling", "program": "dft", "known_error": "In our tests on 54 crystals with direct gaps over 1.2 eV, it missed the refractive index measured below the gap by 3% on average, while Abbe numbers were about a quarter too high, and absorption near the edge was often only half the measured."}, "notes": ["The onsets share the error of HSE06's gap. In our tests on 19 crystals other than halides to which it gave over 6 eV, HSE06 missed the measured gap, mostly an edge of absorption, by 0.65 eV on average, and was usually too narrow.", "The remaining notes are on the crystal's structure and ground state.", "Nearly all the compounds of Fr from which the hull is built are copies of like elements' compounds, so a missing competing phase is likelier than usual.", "The gap in r²SCAN is typically 20 to 30% too narrow, by our tests."], "structure": {"cell": {"a": 13.908, "b": 7.782, "c": 9.627, "beta": 129.74}, "sites": [["Fr", "4e", 0, 0.1163, 0.25], ["H", "4c", 0.25, 0.25, 0], ["S", "8f", 0.1719, 0.3477, 0.7211], ["O", "8f", 0.0781, 0.2177, 0.6483], ["O", "8f", 0.2197, 0.3847, 0.6301], ["O", "8f", 0.227, 0.1649, 0.0797], ["F", "8f", 0.1043, 0.4803, 0.2053]], "relaxed_in": "r²SCAN", "starting_structure": "a guess, made by putting other elements into another crystal's structure, with its cell estimated from like compounds, by learned potentials and a fit to DFT's volumes"}, "values": {"refractive_index_at_long_wavelengths": 1.5, "electronic_permittivity": 2.26, "refractive_index_at_589_nm": 1.51, "refractive_index_at_589_nm_by_polarisation": {"along b": 1.5, "nearly perpendicular to the bc plane": 1.5, "at 6° from c": 1.54}, "birefringence_at_long_wavelengths": 0.039, "birefringence_at_589_nm": 0.04, "abbe_number": 84, "onset_of_direct_absorption_at_1_per_μm_eV": 8.72, "onset_above_band_gap_eV": 1.15, "onset_of_direct_absorption_at_10_per_μm_eV": 9.79, "direct_absorption_at_589_nm_per_μm": 0, "efficiency_of_an_ideal_solar_cell_0.5_μm_thick_by_direct_absorption_percent": 0.0}, "ground_state": {"method": "r²SCAN", "program": "dft", "energy_above_hull_meV_per_atom": 0, "magnetic_order": "none"}, "notes_on_the_results": {"notes": ["Every transition is moved up by 1.12 eV, which makes the least direct gap 7.57 eV, as in HSE06. That is also its band gap.", "The transition across r²SCAN's least direct gap, at Γ, is weak: its Kane energy 2|p|²/m is 0.04 eV, as a mean over polarisations. The first transition at that point whose mean Kane energy is 1 eV or more lies 1.91 eV higher.", "Direct absorption that is under 1 per μm, but can still matter in a thick piece, begins at the least direct gap of 7.57 eV.", "Some polarisation reaches 1 per μm at 8.68 eV, and at 8.80 eV all of them do, a spread of 0.12 eV. The first polarisation lies at 14° from a and the last along b, 90° apart.", "Up to 15 eV, the mean ε₂, smoothed by 0.1 eV, has peaks of 3.6 at 10.8 eV and 3.2 at 11.4 eV."]}, "run_times": {"this_property": ["HSE06 single point with band energies (24 atoms, 16 k-points, bands at 5 k-points): 24 s on 32 vCPUs (Intel Xeon).", "r²SCAN single point with independent-particle optics, 2 runs (24 atoms, 45 k-points): 62 s (1 k-point for the optics, 55 empty bands) and 16 min (87 empty bands, k·p interpolation between the k-points) on 4 vCPUs (Intel Xeon).", "Together these used 83 vCPU-minutes."]}}